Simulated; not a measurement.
{"formula": "Ag3TeS4", "space_group": "I-42m", "property": "orbital make-up of the electronic states", "method": {"name": "r²SCAN+rVV10, with Löwdin's projections of the states", "program": "our DFT code", "known_error": "In our tests on 61 crystals, our DFT code and VASP agreed within 0.05 eV on a centre and 1 point on a share nine times in ten, but another choice of orbitals often changes a share by 10 to 60% of itself, and typically moves a centre by 0.1 eV, or by 0.3 for an early metal's d and 0.7 for a metal's p."}, "notes": ["Our DFT code projects the states on free atoms' orbitals, made orthogonal by Löwdin's method, and our own script averages over energy, so counts and shares are approximate.", "A shell's centre is the mean energy of the middle 80% of its filled states, over all its element's atoms, and its marks are the means around their 10% and 90% points. Its count includes its share of the bonds, so a formally empty shell has one too.", "Energies are from the Fermi level, and states are counted down to −12 eV, or −17 for Te 5s, Te 5p and S 3p. A shell may have gaps between its marks, so its centre is a mean and needn't be a level. Weight in a distant band can pull a mark far out, and the centre too.", "Densities of states are of both spins, and are converged to about 5%, except beside narrow peaks and in dips. Those at the Fermi level are averaged over about 0.1 eV, so beside a steep edge they take in its tail.", "The rest of the states lies in shells that aren't named, such as most elements' outer s, or in no orbital, as between the atoms. Most metals' empty p shells aren't projected on, so their neighbours' counts and shares take in part of that weight.", "These states are calculated without spin–orbit coupling, which would split Te 5p."], "values": {"filled_shells": {"Ag 4d": {"electrons_per_atom": 9.8, "centre_eV": -3.73, "lower_mark_eV": -5.0, "upper_mark_eV": -1.8}, "Te 5s": {"electrons_per_atom": 1.8, "centre_eV": -12.61, "lower_mark_eV": -15.4, "upper_mark_eV": -4.2}, "Te 5p": {"electrons_per_atom": 3.1, "centre_eV": null, "lower_mark_eV": null, "upper_mark_eV": -2.4}, "S 3p": {"electrons_per_atom": 4.7, "centre_eV": -3.47, "lower_mark_eV": -6.0, "upper_mark_eV": -0.8}}, "states_at_the_fermi_level_per_eV_per_atom": 0.42, "mean_states_per_eV_per_atom_in_ranges_from_the_fermi_level": {"−1.5 to 0 eV": 0.61, "−0.3 to 0 eV": 0.34, "0 to 0.3 eV": 0.4, "0 to 1.5 eV": 0.12}, "shares_at_the_fermi_level_percent": {"S 3p": 69, "Ag 4d": 14, "Te 5s": 11, "Te 5p": 1, "the rest": 5}, "states_at_the_fermi_level_per_eV_per_atom_of_its_element": {"Ag 4d": 0.15, "Te 5s": 0.38, "Te 5p": 0.05, "S 3p": 0.58}}, "structure": {"cell": {"a": 5.851, "c": 11.318}, "sites": [["Ag", "2a", 0, 0, 0], ["Ag", "4d", 0, 0.5, 0.25], ["Te", "2b", 0, 0, 0.5], ["S", "8i", 0.2473, 0.2473, 0.3753]], "relaxed_in": "r²SCAN+rVV10", "starting_structure": "a calculated one from the Alexandria database"}, "ground_state": {"method": "r²SCAN+rVV10", "program": "our DFT code", "energy_above_hull_meV_per_atom": 143, "magnetic_order": "none"}, "notes_on_the_results": {"notes": ["Part of Te 5p lies far down, among the s bands, which pull its lower mark down to −12.8 eV, and can pull its centre too, which comes out at −6.00 eV, so neither is given as a value.", "Within 1.5 eV of the Fermi level the density of states, per eV and atom and averaged over about 0.1 eV, is highest (0.97) at the lower end of that range. Unaveraged, it is under 0.002, as in a gap or a very light band, from about +0.38 to +1.13 eV."]}, "run_times": {"this_property": ["Our DFT code, r²SCAN+rVV10 single point with density of states (8 atoms, 7×7×7 k-mesh, 13×13×13 k-mesh for the density of states): 30 s on 16 vCPUs (AMD EPYC)."]}}